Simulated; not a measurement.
{"formula": "Y4MgV3O12", "space_group": "P-1", "property": "surface energy and band edges", "of": {"face": "(0 0 1)", "terminations": ["1.5 O (out of 2 O), with MgV at 0.42 Å beneath it as cut", "0.5 O (out of 2 O), with Y2O2 at 1.47 Å, 2 O at 2.94 Å and 2 V at 3.38 Å beneath it as cut"]}, "method": {"name": "r²SCAN+U (U = 1 eV on V) on a slab, with HSE06 for the band edges that are marked so", "program": "dft", "known_error": "Magnets with a gap are untested, and on ten faces of other crystals ionisation energies were on average 0.8 eV too low in r²SCAN and 0.4 eV off in HSE06, and up to 1.7 and 1.1 too low. No slab in those tests had a U."}, "notes": ["The slab was started in the crystal's magnetic order, and no other was tried at the face.", "The band edges are the crystal's own, and leave out the face's states in the gap, which either side may hold.", "The moments are sizes, for each element's outermost atoms, however deep those lie. Each is within a sphere whose radius is about 0.4 of its atom's shortest bond, so a change in that bond at the face changes the value by that alone.", "The cut shares one plane's atoms unevenly between the two sides, and a face that ends in a whole plane can have very different values.", "The slab's two sides differ, so its energy and stress are their means, and any pair of numbers is in the order of the terminations.", "The slab is bare and stoichiometric. A learned potential (PET-OMat) chose its cut and starting positions, from which r²SCAN+U relaxed it, with its middle held. A reconstruction may have been missed.", "The remaining notes are on the crystal's structure and ground state.", "In our tests on oxides, the gap in r²SCAN with a U missed measured ones by 0.5 eV on average, and was about as often too wide as too narrow.", "r²SCAN+U can choose the wrong magnetic order, or give one to a crystal that really has none."], "caution": "Some of these results are doubtful; see the notes after them.", "values": {"mean_surface_energy_J_per_m2": 1.65, "ionisation_energy_eV": [4.22, 4.1], "electron_affinity_eV": [3.51, 3.4], "ionisation_energy_hse06_eV": [4.94, 4.88], "electron_affinity_hse06_eV": [2.94, 2.88], "filled_surface_states_above_valence_top_eV": 0.46, "mean_tensile_surface_stress_averaged_over_directions_N_per_m": 0.5, "outer_atoms_move_out_from_slab_middle_A": [{"O": {"least": -0.18, "greatest": 0.02}}, {"O": -0.21}], "moment_within_spheres_of_topmost_atoms_μB": [{"V": 0.72}, {"V": 1.45}], "their_moment_within_spheres_in_the_crystal_μB": [{"V": 0.81}, {"V": 1.48}]}, "structure": {"cell": {"a": 5.261, "b": 5.584, "c": 7.62, "alpha": 90.12, "beta": 89.83, "gamma": 91.22}, "sites": [["Y", "2i", 0.0254, 0.5736, 0.7508], ["Y", "2i", 0.4916, 0.0635, 0.7498], ["Mg", "1a", 0, 0, 0], ["V", "1b", 0, 0, 0.5], ["V", "1e", 0.5, 0.5, 0], ["V", "1h", 0.5, 0.5, 0.5], ["O", "2i", 0.1065, 0.0422, 0.2535], ["O", "2i", 0.1916, 0.3038, 0.558], ["O", "2i", 0.2088, 0.3161, 0.9464], ["O", "2i", 0.3145, 0.7988, 0.556], ["O", "2i", 0.3158, 0.7968, 0.943], ["O", "2i", 0.3841, 0.5414, 0.2451]], "relaxed_in": "r²SCAN+U (U = 1 eV on V)", "starting_structure": "a guess, made by putting other elements into another crystal's structure, and relaxing or resizing it with learned potentials", "slab": {"atoms": 120, "thickness_A": 22.9, "surface_cell": {"a": 7.59, "b": 7.75, "gamma": 86.6}}}, "ground_state": {"method": "r²SCAN+U", "program": "dft", "energy_above_hull_meV_per_atom": 1, "magnetic_order": "antiferromagnetic"}, "notes_on_the_results": {"notes": ["Those differ slightly, which adds to the error of any difference between the runs, and can by itself fail a check.", "In HSE06 the crystal and the slab may have their open shells in different states, so its band edges are less sure.", "The cut breaks 18.7 Y–O (2.28 to 2.69 Å), 5.1 Mg–O (2.02 to 2.08 Å) and 5.1 V–O (1.98 to 1.99 Å) bonds per nm², for the two new faces together.", "In the slab's middle, the orbitals that have a U started from the crystal's own filling. Near its faces they went on from a thinner slab's, which had started from that too. The free atoms were slightly shaken. Some or all of the outer V ions ended in another filling than the crystal's. The outer ions' other fillings weren't searched, and one may lie lower.", "Another cut of this face, which the learned potential puts about as low or lower, wasn't calculated to the end or failed a check."]}, "run_times": {"this_property": ["The learned potential PET-OMat, first guess at the structure, which DFT may not use (40 atoms): 9 s on 4 vCPUs (AMD EPYC).", "The learned potential PET-OMat, screening and relaxations of candidate slabs, 5 runs: from 1.7 min (at most 96 atoms, 1 face) to 12 min (at most 200 atoms, 8 faces) on 16 vCPUs (AMD EPYC), summing to 23 min.", "r²SCAN+U relaxation in a fixed cell, 8 runs (spin-polarised): from 4.7 min (40 atoms, 84 k-points, 6 steps) to 29 min (80 atoms, 20 k-points, cell with vacuum, 12 steps) on 16 vCPUs, summing to 93 min.", "r²SCAN+U single point, 17 runs (spin-polarised): from 47 s (40 atoms, 84 k-points) to 53 min (120 atoms, 16 k-points, cell with vacuum) on 16 vCPUs (Intel Xeon), summing to 3.5 h.", "r²SCAN+U single point, 2 runs (120 atoms, spin-polarised, cell with vacuum): 37 min (48 k-points) and 39 min (40 k-points) on 32 vCPUs (Intel Xeon).", "r²SCAN+U single point, out of memory (120 atoms, 56 k-points, spin-polarised, cell with vacuum): 7 s on 32 vCPUs (Intel Xeon).", "r²SCAN+U single point with band energies, 3 runs (spin-polarised): from 23 s (40 atoms, 16 k-points, bands at 1 k-point) to 10 min (120 atoms, 16 k-points, bands at 20 k-points, cell with vacuum) on 16 vCPUs (Intel Xeon), summing to 11 min.", "HSE06 single point (40 atoms, 16 k-points, spin-polarised): 1.8 min on 16 vCPUs (AMD EPYC).", "HSE06 single point, with its SCF unconverged (80 atoms, 9 k-points, spin-polarised, cell with vacuum): 21 min on 32 vCPUs (Intel Xeon).", "HSE06 single point (80 atoms, 9 k-points, spin-polarised, cell with vacuum): 3.8 h on 32 vCPUs (Intel Xeon).", "r²SCAN+U relaxation in a fixed cell (80 atoms, 6 k-points, spin-polarised, cell with vacuum, 11 steps): 98 min on 16 vCPUs (Intel Xeon).", "Together these used 290 vCPU-hours.", "These runs were for 6 cuts of its faces together."]}}